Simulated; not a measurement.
{"formula": "Ni2Si(P2O7)2", "space_group": "C2/c", "property": "surface energy and band edges", "of": {"face": "(1 1 0)", "termination": "O, with NiO (out of NiO3) at 0.99 Å, half a plane of P2O2 at 1.40 Å, 2 O (out of NiO3) at 1.92 Å, PO2 at 2.33 Å, O at 2.48 Å, PO at 2.65 Å and SiO at 2.99 Å beneath it as cut"}, "method": {"name": "r²SCAN+U (U = 2.4 eV on Ni) on a slab", "program": "dft"}, "notes": ["The cut isn't flat, but goes round some atoms.", "The cut breaks 9.5 Ni–O (1.97 to 2.24 Å) bonds per nm², for the two new faces together.", "With a U, the d or f electrons at a face may have several states, and no other was sought.", "The slab is bare and stoichiometric. A learned potential (PET-OMat) chose its cut and starting positions, from which r²SCAN+U relaxed it, with its middle held.", "The remaining notes are on the crystal's structure and ground state.", "In our tests on oxides of divalent Mn or Ni, the gap in r²SCAN with a U was mostly too narrow, by up to 1.8 eV.", "r²SCAN+U can choose the wrong magnetic order, or give one to a crystal that really has none."], "caution": "Some of these results are doubtful; see the notes after them.", "structure": {"cell": {"a": 16.93, "b": 4.91, "c": 12.22, "beta": 103.63}, "sites": [["Ni", "8f", 0.2476, 0.1498, 0.129], ["Si", "4e", 0, 0.8385, 0.25], ["P", "8f", 0.1267, 0.3683, 0.6365], ["P", "8f", 0.1365, 0.1663, 0.4158], ["O", "8f", 0.0456, 0.353, 0.6776], ["O", "8f", 0.0642, 0.0299, 0.3318], ["O", "8f", 0.0955, 0.2172, 0.5186], ["O", "8f", 0.1442, 0.3404, 0.1201], ["O", "8f", 0.1544, 0.4305, 0.3678], ["O", "8f", 0.1946, 0.1968, 0.7073], ["O", "8f", 0.2056, 0.0318, 0.9553]], "relaxed_in": "r²SCAN+U (U = 2.4 eV on Ni)", "starting_structure": "a measured one from the Crystallography Open Database", "slab": {"atoms": 210, "thickness_A": 23.5, "surface_cell": {"a": 8.81, "b": 12.22, "gamma": 103.1}}}, "values": {"surface_energy_J_per_m2": null, "ionisation_energy_eV": null, "electron_affinity_eV": null}, "ground_state": {"method": "r²SCAN+U", "program": "dft", "energy_above_hull_meV_per_atom": 1, "magnetic_order": "antiferromagnetic"}, "notes_on_the_results": {"notes": ["More than 3.5 Å below the face, neighbouring atoms move 0.5 Å against each other as the slab relaxes, so it may no longer be a piece of this crystal. So its figures are unreliable, and none is given as a value."], "on_the_method": {"known_error": "None applies, since it gives no value."}}, "run_times": {"this_property": ["The learned potential PET-OMat, first guess at the structure, which DFT may not use (42 atoms): 16 s on 4 vCPUs (Intel Xeon).", "The learned potential PET-OMat, screening and relaxations of candidate slabs, 4 runs: from 4.1 min (at most 96 atoms, 1 face) to 15 min (at most 200 atoms, 8 faces) on 16 vCPUs (AMD EPYC), summing to 30 min.", "r²SCAN+U relaxation in a fixed cell, 6 runs (spin-polarised, cell with vacuum): from 62 s (42 atoms, 8 k-points, 7 steps) to 17 min (210 atoms, 4 k-points, 11 steps) on 16 vCPUs (Intel Xeon), summing to 31 min.", "r²SCAN+U single point, 11 runs (spin-polarised): from 23 s (42 atoms, 6 k-points, cell with vacuum) to 5.8 min (126 atoms, 12 k-points, cell with vacuum) on 16 vCPUs (Intel Xeon), summing to 21 min.", "r²SCAN+U single point with band energies, 5 runs (spin-polarised): from 16 s (42 atoms, 15 k-points, bands at 1 k-point) to 14 min (210 atoms, 6 k-points, bands at 17 k-points, cell with vacuum) on 16 vCPUs (Intel Xeon), summing to 25 min.", "HSE06 single point with band energies (42 atoms, 15 k-points, bands at 1 k-point, spin-polarised): 95 s on 16 vCPUs (AMD EPYC).", "HSE06 single point, 2 runs (spin-polarised, cell with vacuum): 1.8 min (42 atoms, 6 k-points) and 8.4 min (84 atoms, 4 k-points) on 16 vCPUs (Intel Xeon).", "Together these used 32 vCPU-hours.", "These runs were for 3 cuts of its faces together."]}}